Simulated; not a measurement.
{"formula": "NaBaGaSe3", "space_group": "Pnma", "property": "band gap", "method": {"name": "HSE06, without phonons or spin–orbit coupling, but for the values that name the coupling", "program": "dft", "known_error": "In our tests on 150 semiconductors to which it gave 1 to 4 eV, HSE06 missed the measured gap by 0.3 eV on average, and was up to about 1 eV too narrow in ionic ones."}, "values": {"band_gap_eV": 2.75, "gap_type": "direct", "valence_top_at": "Γ", "conduction_bottom_at": "Γ", "least_direct_gap_eV": 2.75, "band_gap_with_spin_orbit_eV": 2.72}, "structure": {"cell": {"a": 20.495, "b": 9.146, "c": 7.147}, "sites": [["Na", "4a", 0, 0, 0], ["Na", "4c", 0.0967, 0.25, 0.3417], ["Ba", "8d", 0.1702, 0.511, 0.728], ["Ga", "4c", 0.3092, 0.25, 0.7449], ["Ga", "4c", 0.4566, 0.25, 0.8936], ["Se", "4c", 0.0592, 0.25, 0.7583], ["Se", "4c", 0.2357, 0.25, 1], ["Se", "4c", 0.2452, 0.25, 0.4722], ["Se", "4c", 0.4528, 0.25, 0.228], ["Se", "8d", 0.1124, 0.5513, 0.2649]], "relaxed_in": "r²SCAN+rVV10", "starting_structure": "a measured one from the Crystallography Open Database"}, "ground_state": {"method": "r²SCAN+rVV10", "program": "dft", "energy_above_hull_meV_per_atom": 0, "band_gap_eV": 2.27, "magnetic_order": "none"}, "notes_on_the_results": {"notes": ["The gap with spin–orbit coupling is HSE06's, less the 0.03 eV that the coupling takes from the gap in r²SCAN on this structure."]}, "run_times": {"this_property": ["HSE06 single point with band energies (48 atoms, 4 k-points, bands at 4 k-points): 80 s on 32 vCPUs (Intel Xeon).", "r²SCAN single point (48 atoms, 8 k-points): 51 s on 4 vCPUs (Intel Xeon).", "r²SCAN single point (48 atoms, 32 k-points): 65 s on 16 vCPUs (Intel Xeon).", "r²SCAN single point with band energies, 2 runs (48 atoms, 8 k-points): 19 s (bands at 9 k-points) and 1.9 min (bands at 39 k-points) on 16 vCPUs (Intel Xeon).", "r²SCAN+SOC single point with band energies (48 atoms, 8 k-points, with a search for the band edges over many further k-points): 99 s on 16 vCPUs (Intel Xeon).", "Together these used 2.1 vCPU-hours.", "Of these, the runs added for a study of the band edges with spin–orbit coupling (methods run: r²SCAN, r²SCAN+SOC) used 82 vCPU-minutes.", "A calculation may also rest on runs that weren't added for it."]}}